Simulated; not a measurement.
{"formula": "Sc3InO", "space_group": "Pm-3m", "property": "surface energy and work function", "of": {"face": "(1 1 0)", "terminations": ["ScInO, with 2 Sc at 1.57 Å beneath it as cut", "2 Sc, with ScInO at 1.57 Å beneath it as cut"]}, "method": {"name": "r²SCAN on a slab", "program": "dft", "known_error": "In our r²SCAN tests, work functions were 0.2 eV too low on average and up to 0.7 (37 faces of 16 crystals), and five elements' mean surface energies within 21% of measurement; compounds' are untested."}, "notes": ["The surface stress is rough: in our test on one face of a metal, it went from 0.8 to 1.9 N/m with the mesh and the thickness.", "The cut breaks 21.6 Sc–In (3.14 Å), 21.6 Sc–Sc (3.14 Å) and 7.2 Sc–O (2.22 Å) bonds per nm², for the two new faces together.", "The slab's two sides differ, so its energy and stress are their means, and any pair of numbers is in the order of the terminations.", "The slab is bare and stoichiometric. A learned potential (PET-OMat) chose its cut and starting positions, from which r²SCAN relaxed it, with its middle held. A reconstruction may have been missed, and no other thickness was tried."], "values": {"mean_surface_energy_J_per_m2": 1.53, "work_function_eV": [3.38, 3.0], "mean_tensile_surface_stress_averaged_over_directions_N_per_m": 1.5, "outer_atoms_move_out_from_slab_middle_A": [{"In": -0.05, "Sc": 0.12, "O": -0.17}, {"Sc": 0.02}]}, "structure": {"cell": {"a": 4.434}, "sites": [["Sc", "3c", 0, 0.5, 0.5], ["In", "1a", 0, 0, 0], ["O", "1b", 0.5, 0.5, 0.5]], "relaxed_in": "r²SCAN", "starting_structure": "a calculated one, made by putting other elements into a structure from the Materials Project or the Crystallography Open Database and relaxing it with the learned potential PET-OMat", "slab": {"atoms": 25, "thickness_A": 15.7, "surface_cell": {"a": 4.43, "b": 6.27, "gamma": 90.0}}}, "ground_state": {"method": "r²SCAN", "program": "dft", "energy_above_hull_meV_per_atom": 0, "magnetic_order": "none"}, "notes_on_the_results": {"notes": ["Another cut of this face gives 1.41 J/m²."]}, "run_times": {"this_property": ["The learned potential PET-OMat, first guess at the structure, which DFT may not use (5 atoms): 10 s on 4 vCPUs (AMD EPYC).", "The learned potential PET-OMat, screening and relaxations of candidate slabs, 3 runs (at most 112 atoms): from 31 s (1 face) to 74 s (7 faces) on 16 vCPUs, summing to 2.3 min.", "r²SCAN relaxation in a fixed cell, 5 runs (cell with vacuum): from 25 s (20 atoms, 81 k-points, 4 steps) to 2.8 min (60 atoms, 24 k-points, 6 steps) on 16 vCPUs (Intel Xeon), summing to 7.0 min.", "r²SCAN single point, 7 runs: from 24 s (20 atoms, 169 k-points, cell with vacuum) to 1.7 min (60 atoms, 45 k-points, cell with vacuum) on 16 vCPUs, summing to 7.5 min.", "r²SCAN single point, 3 runs (5 atoms): from 18 s (2,535 k-points) to 46 s (2,457 k-points) on 4 vCPUs (Intel Xeon), summing to 82 s.", "Together these used 4.6 vCPU-hours.", "These runs were for 5 cuts of its faces together."]}}